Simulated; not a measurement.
{"material": "Au(001) on La₂SiO₅(−101) (X1 oxyorthosilicate structure)", "family": "metal films on oxides and halides", "design": {"metal": "Au(001)", "substrate": "La2SiO5(-101)"}, "interface": "Au(001) on La₂SiO₅(−101) (X1 oxyorthosilicate structure)", "metal_structure": "fcc", "model": "A clean film on a clean face, at 0 K. It is strained to a common cell with at least six of its atoms to a layer, and never to a smaller one or a multiple of that, even where the two lattices match, so it usually meets the face at many different sites. The work of adhesion is the work to part them, or twice the metal's surface energy if that is less. The contact angle follows from it by the Young–Dupré equation.", "method": "r²SCAN+rVV10 with PAW at 450 eV, in the DFT code. The learned potential PET-MAD searched for the face's reconstruction and the film's placing, and DFT relaxed the lowest that it found, with the ceramic's lower half held and the film's outer layers rigid. There is no dipole correction. Each material's crystal and surface energy, and an insulator's band edges, were calculated once beforehand, and aren't among this design's timed runs.", "check_against_measurements": {"summary": "The work of adhesion was compared with published wetting, mostly read at second hand (Harding 1970, Ogino 1973, Li 1992, Gladkikh 2015, and others). Nearly all is of liquid drops, whose works were divided by 0.78, the median ratio of the liquids' measured tensions to the calculated surface energies. On 46 pairs, changes were 0.73 J/m² off, against 0.84 for predicting none, but changes of substrate alone were no better than predicting none, and Fe, Co and Ni on silica came out about 1 J/m² too low. So the least change is supported only for a change of metal. A single contact angle, fitted to all pairs, does better, at 0.60. Pairs that reacted in the laboratory were left out, though some are allowed here, such as Ti on MgO. The angle was not scored, and the height and the barrier are unchecked. Three pairs that were found later, on Y₂O₃ and BaTiO₃, were missed by 0.4 to 0.6 J/m², and leave those figures nearly as they are. Only 16 of the listed crystals were compared, so the rest are unchecked, as are films of Sb, Bi and compounds.", "properties": {"work of adhesion": {"bar": "missed, with an error in a change of 0.73 J/m² where at most 0.45 was allowed, and 73% of signs right where 80% were needed", "least_change_taken_as_resolved": "0.8 J/m²"}}, "failed": {"a work of adhesion's change between two substrates": "an error in a change of 0.68 J/m², against a bar of 0.45 and 0.60 for predicting no change"}}, "known_limit": "The work to part is the strained film's, while the metal's surface energy is the unstrained one. The contact angle, the cap on the work of adhesion and any interface energy therefore mix the two, and may be biased where the strain changes the film's area by over 5%, as it does in this cell. The size of that bias wasn't calculated.", "work_of_adhesion_J_per_m2": 0.81, "work_to_part_J_per_m2": 0.81, "work_to_part_before_sides_relax_J_per_m2": 0.88, "work_to_part_by_PET_MAD_J_per_m2": 0.45, "contact_angle_degrees": 115, "metal_surface_energy_J_per_m2": 1.39, "ceramic_surface_energy_mean_of_both_faces_J_per_m2": 0.92, "first_layer_above_highest_ceramic_atom_angstrom": 2.02, "first_layer_to_nearest_ceramic_atom": {"Au–O": {"least_angstrom": 2.28, "mean_angstrom": 2.9}, "Au–La": {"least_angstrom": 3.14, "mean_angstrom": 3.53}, "Au–Si": {"least_angstrom": 3.33, "mean_angstrom": 3.96}}, "in_the_top_angstrom_of_a_cell_of_the_bare_face": "5 O and 2 La", "area_angstrom2": 144.9, "film_principal_strains": [0.056, 0.0199], "angle_as_laid_between_film_shortest_in_plane_bond_and_face_shortest_repeat_degrees": 38.0, "k_mesh": [2, 2, 1], "electron_barrier_with_HSE06_edges_eV": 3.47, "ceramic_HSE06_gap_on_its_mesh_eV": 6.28, "barrier_range_over_the_middle_atoms_eV": 0.36, "barrier_definition": "The bulk's HSE06 conduction edge, lined up on the electrostatic potential at the slab's middle atoms, less the slab's r²SCAN+rVV10 Fermi level. The range is the span of those atoms' line-ups. That span is between single sites of a thin, relaxed slab, and isn't the mean's error. In 173 test designs the innermost atoms alone moved the mean by at most about 0.25 eV.", "bulk_HSE06_and_r2SCAN_edges_seconds_on_16_CPUs": 377, "crystals": ["La₂SiO₅ is indexed in P21/c, with a = 9.288 Å, b = 7.463 Å, c = 7.031 Å, β = 108.5°, as DFT relaxed it. It started from the Materials Project's entry mp-5152, which PET-MAD relaxed first."], "structure_relaxed_by_PET_MAD": {"cell_angstrom": [[-9.705, 7.463, 0.0], [-9.705, -7.463, 0.0], [0.0, 0.0, 30.794]], "elements": ["O", "O", "O", "O", "O", "O", "O", "O", "O", "O", "La", "La", "La", "La", "Si", "Si", "Si", "Si", "La", "La", "La", "La", "O", "O", "O", "O", "O", "O", "O", "O", "O", "O", "O", "O", "O", "O", "O", "O", "O", "O", "O", "O", "La", "La", "La", "La", "Si", "Si", "Si", "Si", "La", "La", "La", "La", "O", "O", "O", "O", "O", "O", "O", "O", "O", "O", "O", "O", "O", "O", "O", "O", "O", "O", "O", "O", "La", "La", "La", "La", "Si", "Si", "Si", "Si", "La", "La", "La", "La", "O", "O", "O", "O", "O", "O", "O", "O", "O", "O", "O", "O", "O", "O", "O", "O", "O", "O", "O", "O", "La", "La", "La", "La", "Si", "Si", "Si", "Si", "La", "La", "La", "La", "O", "O", "O", "O", "O", "O", "O", "O", "O", "O", "Au", "Au", "Au", "Au", "Au", "Au", "Au", "Au", "Au", "Au", "Au", "Au", "Au", "Au", "Au", "Au", "Au", "Au", "Au", "Au", "Au", "Au", "Au", "Au", "Au", "Au", "Au", "Au", "Au", "Au", "Au", "Au", "Au", "Au", "Au", "Au", "Au", "Au", "Au", "Au", "Au", "Au", "Au", "Au", "Au", "Au", "Au", "Au", "Au", "Au", "Au", "Au", "Au", "Au", "Au", "Au", "Au", "Au", "Au", "Au", "Au", "Au", "Au", "Au"], "positions_angstrom": [[-1.15, 0.616, 5.5], [-10.854, 0.616, 5.5], [-14.304, -3.569, 5.762], [-14.304, 3.894, 5.762], [-7.136, 2.738, 5.928], [-7.136, -4.725, 5.928], [-12.169, -1.864, 6.047], [-2.465, -1.864, 6.047], [-16.858, -0.92, 6.165], [-7.154, -0.92, 6.165], [-12.216, -4.778, 6.361], [-12.216, 2.685, 6.361], [-8.574, 0.905, 6.425], [-8.574, -6.558, 6.425], [-11.404, -0.537, 6.542], [-1.699, -0.537, 6.542], [-5.698, 3.066, 6.633], [-15.403, 3.066, 6.633], [-8.412, 4.7, 6.858], [-8.412, -2.763, 6.858], [-14.547, -1.312, 6.825], [-4.842, -1.312, 6.825], [-9.968, -4.585, 7.126], [-9.968, 2.878, 7.126], [-4.922, 1.775, 7.206], [-14.626, 1.775, 7.206], [-10.046, -0.945, 7.402], [-10.046, 6.518, 7.402], [-2.771, 0.322, 7.454], [-12.476, 0.322, 7.454], [-6.142, 4.211, 7.765], [-6.142, -3.252, 7.765], [-12.368, -4.26, 8.635], [-12.368, 3.203, 8.635], [-15.762, -0.319, 8.937], [-6.057, -0.319, 8.937], [-8.469, 0.986, 8.927], [-8.469, -6.477, 8.927], [-13.64, -1.86, 9.116], [-3.936, -1.86, 9.116], [-8.627, 4.664, 9.195], [-8.627, -2.799, 9.195], [-3.975, 1.092, 9.443], [-13.679, 1.092, 9.443], [-10.063, -4.665, 9.576], [-10.063, 2.798, 9.576], [-12.899, -3.145, 9.734], [-12.899, 4.318, 9.734], [-7.126, 0.577, 9.789], [-16.83, 0.577, 9.789], [-9.979, -0.926, 9.946], [-9.979, 6.537, 9.946], [-16.055, -2.574, 10.086], [-6.35, -2.574, 10.086], [-1.666, 0.945, 10.34], [-11.371, 0.945, 10.34], [-6.379, 1.868, 10.385], [-16.083, 1.868, 10.385], [-11.535, -2.76, 10.556], [-11.535, 4.703, 10.556], [-13.946, -4.008, 10.637], [-13.946, 3.455, 10.637], [-17.392, -0.508, 10.896], [-7.688, -0.508, 10.896], [-4.107, 0.499, 11.828], [-13.785, 0.515, 11.832], [-7.576, 4.033, 12.094], [-7.58, -3.452, 12.094], [-9.981, -4.699, 12.151], [-9.975, 2.789, 12.182], [-15.103, -1.846, 12.307], [-5.396, -1.88, 12.318], [-10.146, -0.941, 12.386], [-10.145, 6.527, 12.379], [-5.455, 2.579, 12.659], [-15.15, 2.59, 12.658], [-1.839, 0.951, 12.79], [-11.52, 0.951, 12.805], [-14.366, -0.566, 12.936], [-4.679, -0.582, 12.938], [-8.618, 3.18, 13.018], [-8.628, -4.322, 12.997], [-11.474, -2.781, 13.186], [-11.466, 4.695, 13.19], [-17.562, -1.052, 13.273], [-7.868, -1.087, 13.295], [-12.889, -4.658, 13.552], [-12.862, 2.807, 13.566], [-7.875, 1.896, 13.629], [-7.886, -5.613, 13.599], [-13.037, -0.959, 13.816], [-3.34, -0.959, 13.812], [-5.781, 0.294, 13.765], [-15.45, 0.329, 13.767], [-9.148, 4.287, 14.118], [-9.181, -3.224, 14.095], [-5.66, 3.26, 14.93], [-5.65, -4.286, 14.954], [-18.729, -0.274, 15.287], [-8.99, -0.232, 15.285], [-1.739, 1.003, 15.31], [-11.43, 0.972, 15.363], [-16.577, -1.736, 15.449], [-6.978, -1.907, 15.441], [-11.535, -2.819, 15.602], [-11.524, 4.671, 15.61], [-6.918, 1.287, 15.936], [-16.585, 1.193, 15.932], [-13.06, -4.664, 15.961], [-13.03, 2.797, 15.969], [-6.104, 4.433, 16.008], [-6.091, -3.106, 16.022], [-10.077, -6.818, 16.142], [-10.068, 0.58, 16.196], [-12.914, -0.887, 16.388], [-3.222, -0.854, 16.38], [-9.328, 4.807, 16.447], [-9.303, -2.831, 16.442], [-4.664, 0.95, 16.424], [-14.337, 0.93, 16.509], [-9.357, 1.918, 16.769], [-9.312, -5.472, 16.598], [-14.376, -2.697, 16.699], [-4.66, -2.68, 16.646], [-7.184, 3.606, 16.913], [-7.063, -3.954, 17.028], [-10.574, -0.579, 17.256], [-0.922, -0.46, 17.239], [-15.459, -0.49, 19.301], [-17.804, 1.247, 19.356], [-19.579, -1.1, 19.333], [-21.573, -3.32, 19.25], [-23.384, -5.586, 19.268], [-20.427, 3.304, 19.327], [-22.262, 1.034, 19.345], [-23.926, -1.383, 19.391], [-25.742, -3.805, 19.312], [-22.805, 5.058, 19.381], [-24.623, 2.707, 19.374], [-26.391, 0.354, 19.349], [-28.149, -1.948, 19.472], [-17.216, -2.838, 19.302], [-28.88, 2.356, 19.21], [-30.835, 0.058, 19.295], [-13.373, -0.252, 21.271], [-15.764, 1.595, 21.28], [-17.594, -0.797, 21.286], [-19.428, -3.125, 21.241], [-21.247, -5.402, 21.25], [-18.23, 3.371, 21.254], [-20.042, 1.109, 21.195], [-21.787, -1.195, 21.228], [-23.671, -3.541, 21.25], [-20.648, 5.379, 21.263], [-22.468, 3.008, 21.332], [-24.301, 0.651, 21.318], [-26.065, -1.728, 21.311], [-24.901, 4.848, 21.286], [-26.773, 2.503, 21.233], [-28.58, 0.242, 21.222], [-15.492, -0.519, 23.243], [-17.918, 1.346, 23.243], [-19.738, -0.986, 23.243], [-21.557, -3.318, 23.243], [-23.377, -5.65, 23.243], [-20.344, 3.212, 23.243], [-22.164, 0.88, 23.243], [-23.984, -1.452, 23.243], [-25.803, -3.784, 23.243], [-22.77, 5.078, 23.243], [-24.59, 2.746, 23.243], [-26.41, 0.414, 23.243], [-28.229, -1.918, 23.243], [-17.312, -2.851, 23.243], [-28.836, 2.279, 23.243], [-30.656, -0.053, 23.243], [-13.369, -0.286, 25.294], [-15.795, 1.58, 25.294], [-17.615, -0.752, 25.294], [-19.434, -3.085, 25.294], [-21.254, -5.417, 25.294], [-18.221, 3.446, 25.294], [-20.041, 1.113, 25.294], [-21.861, -1.219, 25.294], [-23.68, -3.551, 25.294], [-20.648, 5.311, 25.294], [-22.467, 2.979, 25.294], [-24.287, 0.647, 25.294], [-26.106, -1.685, 25.294], [-24.893, 4.845, 25.294], [-26.713, 2.513, 25.294], [-28.533, 0.18, 25.294]]}, "structure_relaxed_by_DFT": {"cell_angstrom": [[-9.705, 7.463, 0.0], [-9.705, -7.463, 0.0], [0.0, 0.0, 30.794]], "elements": ["O", "O", "O", "O", "O", "O", "O", "O", "O", "O", "La", "La", "La", "La", "Si", "Si", "Si", "Si", "La", "La", "La", "La", "O", "O", "O", "O", "O", "O", "O", "O", "O", "O", "O", "O", "O", "O", "O", "O", "O", "O", "O", "O", "La", "La", "La", "La", "Si", "Si", "Si", "Si", "La", "La", "La", "La", "O", "O", "O", "O", "O", "O", "O", "O", "O", "O", "O", "O", "O", "O", "O", "O", "O", "O", "O", "O", "La", "La", "La", "La", "Si", "Si", "Si", "Si", "La", "La", "La", "La", "O", "O", "O", "O", "O", "O", "O", "O", "O", "O", "O", "O", "O", "O", "O", "O", "O", "O", "O", "O", "La", "La", "La", "La", "Si", "Si", "Si", "Si", "La", "La", "La", "La", "O", "O", "O", "O", "O", "O", "O", "O", "O", "O", "Au", "Au", "Au", "Au", "Au", "Au", "Au", "Au", "Au", "Au", "Au", "Au", "Au", "Au", "Au", "Au", "Au", "Au", "Au", "Au", "Au", "Au", "Au", "Au", "Au", "Au", "Au", "Au", "Au", "Au", "Au", "Au", "Au", "Au", "Au", "Au", "Au", "Au", "Au", "Au", "Au", "Au", "Au", "Au", "Au", "Au", "Au", "Au", "Au", "Au", "Au", "Au", "Au", "Au", "Au", "Au", "Au", "Au", "Au", "Au", "Au", "Au", "Au", "Au"], "positions_angstrom": [[-1.15, 0.616, 5.5], [-10.854, 0.616, 5.5], [-14.304, -3.569, 5.762], [-14.304, 3.894, 5.762], [-7.136, 2.738, 5.928], [-7.136, -4.725, 5.928], [-12.169, -1.864, 6.047], [-2.465, -1.864, 6.047], [-16.858, -0.92, 6.165], [-7.154, -0.92, 6.165], [-12.216, -4.778, 6.361], [-12.216, 2.685, 6.361], [-8.574, 0.905, 6.425], [-8.574, -6.558, 6.425], [-11.404, -0.537, 6.542], [-1.699, -0.537, 6.542], [-5.698, 3.066, 6.633], [-15.403, 3.066, 6.633], [-8.412, 4.7, 6.858], [-8.412, -2.763, 6.858], [-14.547, -1.312, 6.825], [-4.842, -1.312, 6.825], [-9.968, -4.585, 7.126], [-9.968, 2.878, 7.126], [-4.922, 1.775, 7.206], [-14.626, 1.775, 7.206], [-10.046, -0.945, 7.402], [-10.046, 6.518, 7.402], [-2.771, 0.322, 7.454], [-12.476, 0.322, 7.454], [-6.142, 4.211, 7.765], [-6.142, -3.252, 7.765], [-12.368, -4.26, 8.635], [-12.368, 3.203, 8.635], [-15.762, -0.319, 8.937], [-6.057, -0.319, 8.937], [-8.469, 0.986, 8.927], [-8.469, -6.477, 8.927], [-13.64, -1.86, 9.116], [-3.936, -1.86, 9.116], [-8.627, 4.664, 9.195], [-8.627, -2.799, 9.195], [-3.975, 1.092, 9.443], [-13.679, 1.092, 9.443], [-10.063, -4.665, 9.576], [-10.063, 2.798, 9.576], [-12.899, -3.145, 9.734], [-12.899, 4.318, 9.734], [-7.126, 0.577, 9.789], [-16.83, 0.577, 9.789], [-9.979, -0.926, 9.946], [-9.979, 6.537, 9.946], [-16.055, -2.574, 10.086], [-6.35, -2.574, 10.086], [-1.666, 0.945, 10.34], [-11.371, 0.945, 10.34], [-6.379, 1.868, 10.385], [-16.083, 1.868, 10.385], [-11.535, -2.76, 10.556], [-11.535, 4.703, 10.556], [-13.946, -4.008, 10.637], [-13.946, 3.455, 10.637], [-17.392, -0.508, 10.896], [-7.688, -0.508, 10.896], [-4.102, 0.5, 11.836], [-13.789, 0.511, 11.842], [-7.546, 4.02, 12.095], [-7.55, -3.453, 12.1], [-9.955, -4.712, 12.159], [-9.956, 2.772, 12.166], [-15.125, -1.845, 12.348], [-5.407, -1.879, 12.347], [-10.135, -0.93, 12.389], [-10.133, 6.544, 12.385], [-5.446, 2.572, 12.65], [-15.138, 2.584, 12.644], [-1.836, 0.951, 12.767], [-11.519, 0.949, 12.773], [-14.356, -0.57, 12.949], [-4.668, -0.584, 12.944], [-8.597, 3.163, 13.0], [-8.597, -4.326, 12.997], [-11.434, -2.792, 13.149], [-11.436, 4.689, 13.134], [-17.53, -1.061, 13.257], [-7.839, -1.089, 13.269], [-12.875, -4.64, 13.557], [-12.847, 2.824, 13.555], [-7.854, 1.884, 13.628], [-7.839, -5.606, 13.609], [-13.01, -0.973, 13.808], [-3.318, -0.964, 13.808], [-5.754, 0.301, 13.79], [-15.408, 0.326, 13.826], [-9.135, 4.283, 14.088], [-9.148, -3.22, 14.092], [-5.659, 3.258, 14.964], [-5.62, -4.237, 14.958], [-18.678, -0.24, 15.289], [-8.972, -0.224, 15.29], [-1.686, 1.041, 15.308], [-11.407, 1.012, 15.339], [-16.597, -1.756, 15.486], [-6.946, -1.843, 15.468], [-11.507, -2.81, 15.596], [-11.498, 4.676, 15.587], [-6.877, 1.268, 15.927], [-16.561, 1.243, 15.925], [-13.037, -4.633, 15.938], [-13.005, 2.848, 15.925], [-6.09, 4.432, 16.044], [-6.066, -3.06, 16.027], [-10.035, -6.803, 16.149], [-10.055, 0.604, 16.175], [-12.894, -0.867, 16.314], [-3.173, -0.84, 16.321], [-9.287, 4.842, 16.378], [-9.277, -2.746, 16.412], [-4.627, 0.959, 16.459], [-14.296, 0.982, 16.606], [-9.328, 1.928, 16.772], [-9.263, -5.489, 16.682], [-14.358, -2.663, 16.715], [-4.644, -2.637, 16.685], [-7.148, 3.608, 16.987], [-7.059, -3.914, 17.013], [-10.589, -0.557, 17.221], [-0.903, -0.474, 17.21], [-15.521, -0.55, 19.224], [-17.866, 1.174, 19.218], [-19.643, -1.173, 19.285], [-21.62, -3.376, 19.17], [-23.432, -5.687, 19.122], [-20.466, 3.269, 19.232], [-22.261, 0.981, 19.256], [-23.925, -1.453, 19.294], [-25.78, -3.899, 19.237], [-22.831, 4.977, 19.293], [-24.629, 2.597, 19.28], [-26.396, 0.246, 19.275], [-28.186, -1.979, 19.416], [-17.242, -2.852, 19.212], [-28.967, 2.36, 19.089], [-30.868, -0.017, 19.257], [-13.425, -0.323, 21.149], [-15.805, 1.536, 21.155], [-17.623, -0.833, 21.173], [-19.434, -3.191, 21.132], [-21.301, -5.445, 21.128], [-18.262, 3.307, 21.126], [-20.063, 1.06, 21.093], [-21.833, -1.244, 21.132], [-23.689, -3.629, 21.12], [-20.669, 5.328, 21.169], [-22.494, 2.948, 21.216], [-24.317, 0.578, 21.204], [-26.075, -1.806, 21.196], [-24.926, 4.768, 21.167], [-26.796, 2.449, 21.085], [-28.606, 0.23, 21.098], [-15.512, -0.571, 23.07], [-17.938, 1.294, 23.07], [-19.758, -1.038, 23.07], [-21.578, -3.37, 23.07], [-23.397, -5.702, 23.07], [-20.365, 3.16, 23.07], [-22.184, 0.828, 23.07], [-24.004, -1.504, 23.07], [-25.824, -3.836, 23.07], [-22.791, 5.026, 23.07], [-24.61, 2.694, 23.07], [-26.43, 0.362, 23.07], [-28.25, -1.971, 23.07], [-17.332, -2.904, 23.07], [-28.856, 2.227, 23.07], [-30.676, -0.105, 23.07], [-13.389, -0.338, 25.121], [-15.816, 1.528, 25.121], [-17.635, -0.804, 25.121], [-19.455, -3.137, 25.121], [-21.274, -5.469, 25.121], [-18.242, 3.393, 25.121], [-20.061, 1.061, 25.121], [-21.881, -1.271, 25.121], [-23.701, -3.603, 25.121], [-20.668, 5.259, 25.121], [-22.488, 2.927, 25.121], [-24.307, 0.595, 25.121], [-26.127, -1.737, 25.121], [-24.914, 4.793, 25.121], [-26.733, 2.46, 25.121], [-28.553, 0.128, 25.121]]}, "run_times": ["search of a film's placings with PET-MAD (192 atoms): 173 s on 16 vCPUs (AMD EPYC).", "r²SCAN+rVV10 relaxation of a slab, 5 runs (64 to 192 atoms): 57 to 679 s each on 16 vCPUs (AMD EPYC, Intel Xeon).", "r²SCAN+rVV10 levels of a slab (192 atoms): 136 s on 16 vCPUs (AMD EPYC)."]}